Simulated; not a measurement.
{"formula": "BaZn3Al3", "space_group": "P2_1/m", "property": "plasma frequency and Fermi velocity", "method": {"name": "r²SCAN", "program": "The DFT code and BoltzTraP2 26.3.1", "known_error": "In our tests on 28 metals, its plasma frequencies missed the measured ones by 13% in the median and were mostly too high, most of all in the magnets Fe and FeSn, at 1.7 and 2.6 times the measured."}, "notes": ["BoltzTraP2 interpolated the bands from 4104 irreducible k-points. The sums over the Fermi surface are at 300 K, without spin–orbit coupling. The plasma frequency is Drude's, unscreened. All electrons are taken to have one mean free path λ, which isn't calculated. Correlations that make electrons heavier are left out."], "structure": {"cell": {"a": 7.866, "b": 4.547, "c": 8.99, "beta": 115.14}, "sites": [["Ba", "2e", 0.0733, 0.25, 0.3271], ["Zn", "2e", 0.3076, 0.25, 0.7454], ["Zn", "2e", 0.584, 0.25, 0.3351], ["Zn", "2e", 0.8408, 0.25, 0.9031], ["Al", "2e", 0.2246, 0.25, 0.9926], ["Al", "2e", 0.559, 0.25, 0.616], ["Al", "2e", 0.6097, 0.25, 0.0586]], "relaxed_in": "r²SCAN", "starting_structure": "a calculated one from the Alexandria database"}, "values": {"plasma_frequency_eV": 3.67, "rms_fermi_velocity_1e5_m_per_s": 5.81, "resistivity_times_mean_free_path_1e-16_ohm_m2": 24.2, "lowest_plasma_frequency_eV": 2.92, "highest_plasma_frequency_eV": 4.24, "resistivity_times_mean_free_path_along_best_axis_1e-16_ohm_m2": 18.2, "resistivity_times_mean_free_path_along_worst_axis_1e-16_ohm_m2": 35.8}, "ground_state": {"method": "r²SCAN", "program": "dft", "energy_above_hull_meV_per_atom": 89, "magnetic_order": "none"}, "notes_on_the_results": {"notes": ["The plasma frequency is 4.24 eV along b, 3.73 at 13° from a and 2.92 at 13° from the normal to the ab plane, with a root mean square of 3.67. On their own k-mesh, these sums have 0.32 states per eV and atom at the Fermi level.", "The resistivity times λ is 18.2 × 10⁻¹⁶ Ω m² along b, 24.3 at 18° from a and 35.8 at 18° from the normal to the ab plane, with a harmonic mean of 24.2."]}, "run_times": {"this_property": ["r²SCAN single point with band energies, 10 runs (14 atoms, 168 k-points): from 12 s (bands at 74 k-points) to 72 s (bands at 1,448 k-points) on 16 vCPUs, summing to 5.2 min.", "BoltzTraP2, band interpolation and Boltzmann transport, 4 runs (14 atoms, 6 bands): from 4 s (74 irreducible k-points) to 11 s (1,448 irreducible k-points) on 4 vCPUs (Intel Xeon), summing to 25 s.", "BoltzTraP2, band interpolation and Boltzmann transport (14 atoms, 6 bands, 4,104 irreducible k-points): 41 s on 32 vCPUs (AMD EPYC).", "Together these used 1.8 vCPU-hours."]}}